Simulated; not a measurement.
{"material": "PtTeSe on SnS", "family": "stacked monolayers of unlike semiconductors", "design": {"first": "SnS", "second": "PtTeSe"}, "what": "The band offsets of one monolayer on another. The barrier for an electron is the second sheet's conduction edge less the first's, and for a hole the first's valence edge less the second's. Where a sheet's two faces are of different elements, the one named last faces the other sheet. A polar sheet's free structure may be given either way up. No sheet's stability was tested. Structures are Cartesian, in Å.", "method": "The programs are VASP 6.6.1 (our patched build r9) and our DFT code, both without spin polarisation. Each free sheet is relaxed in r²SCAN+rVV10 in VASP, within its structure type, after a rough relaxation in PBEsol. Its band edges against the vacuum are from HSE06 in VASP, plus a shift by spin–orbit coupling. Its r²SCAN edges, which are given for comparison, are also VASP's, without the coupling. For SnS, the spin–orbit shift is from r²SCAN in VASP. For PtTeSe, the spin–orbit shift is from r²SCAN in VASP. The rise in the vacuum level across PtTeSe is from HSE06 in VASP, without the coupling. A slightly strained common cell gives the spacing, the binding and the dipole that joining makes, which is added to the offsets. The stack is relaxed in r²SCAN+rVV10 in VASP, with no dipole correction, and then in our DFT code, with a dipole correction, to forces of 0.03 eV/Å. Its binding and dipole are from single points in r²SCAN+rVV10 in our DFT code, with a dipole correction and without spin–orbit coupling. The common cell stands for a twisted or incommensurate stack, on which the spacing and binding depend. The sheets' mixing of states and screening of each other are left out, as are excitons, and an alloy is one ordered cell. The check against measurements used only VASP, with spin–orbit shifts from r²SCAN, so the steps in our DFT code are untested against measurement.", "check_against_measurements": {"summary": "No barrier for electrons was scored against a measurement in this family. Five between dichalcogenides of Mo, W or Pt were missed by 0.07 eV on average (Baranowski 2017, Li 2021, Catanzaro 2023, Zhao 2024, Zhang 2025). The one that was found for another sheet, from MoS₂ into BN, is converted from two measurements for holes that disagree (Xing 2020, Huberich 2026), and the calculation is 1.3 eV under their mean. The barrier for holes failed its check, mostly through doubtful measurements that it missed by up to 2.8 eV, as from WSe₂ into SnS₂ (Zribi 2019). It was 0.4 to 0.5 eV too small into BN from three dichalcogenides (Ulstrup 2019, Sushko 2020, Magorrian 2022), and 0.4 too large from MoSe₂ into PbI₂ (Xiao 2020). From WS₂ into GaS it is 0.97 eV, against 0.58 for stoichiometric GaS and 0.92 for a sulphur-poor film (Lu 2021). The least change below is a guess from those misses. No binding energy was checked.", "properties": {"barrier for electrons": {"bar": "unchecked", "least_change_taken_as_resolved": "0.6 eV"}}, "failed": {"barrier for holes": "an error in a change of 1.12 eV, against a bar of 0.35 and 1.07 for predicting no change, mostly through three doubtful measurements among nine"}}, "caution": "Some of these results are doubtful; see the notes after them.", "first": {"name": "SnS", "formula": "SnS", "structure_type": "puckered, like black phosphorus", "edges_against_the_facing_vacuum_eV": {"r2SCAN": {"valence": -4.925, "conduction": -3.03}, "HSE06": {"valence": -5.128, "conduction": -2.912}, "HSE06_with_spin_orbit_shift": {"valence": -5.123, "conduction": -2.997}}, "edges_in_this_cell's_zone": ["0.56 Å⁻¹ from Γ", "0.66 Å⁻¹ from Γ"], "gap_eV": 2.126, "least_direct_gap_eV": 2.324, "vacuum_rise_from_far_to_facing_side_eV": -0.0, "before_relaxing": {"symbols": ["Sn", "S", "Sn", "S"], "cell": [[4.026, 0.0, 0.0], [0.0, 4.4408, 0.0], [0.0, 0.0, 16.5864]], "positions": [[0.0, 0.177632, 9.5864], [2.013, 2.042768, 9.5864], [2.013, 2.398032, 7.0], [0.0, -0.177632, 7.0]]}, "relaxed": {"symbols": ["Sn", "S", "Sn", "S"], "cell": [[3.966142, 0.0, 0.0], [0.0, 4.347258, 0.0], [0.0, 0.0, 16.953471]], "positions": [[0.0, 0.215361, 9.953471], [1.983071, 1.958268, 9.53263], [1.983071, 2.38899, 7.0], [0.0, 4.131897, 7.420841]]}}, "second": {"name": "PtTeSe", "formula": "PtTeSe", "structure_type": "octahedra, like CdI₂", "edges_against_the_facing_vacuum_eV": {"r2SCAN": {"valence": -5.848, "conduction": -4.722}, "HSE06": {"valence": -5.997, "conduction": -4.565}, "HSE06_with_spin_orbit_shift": {"valence": -5.727, "conduction": -4.596}}, "edges_in_this_cell's_zone": ["Γ", "0.82 Å⁻¹ from Γ"], "gap_eV": 1.131, "least_direct_gap_eV": 1.656, "vacuum_rise_from_far_to_facing_side_eV": 0.883, "before_relaxing": {"symbols": ["Se", "Pt", "Te"], "cell": [[3.6608, 0.0, 0.0], [-1.8304, 3.170346, 0.0], [0.0, 0.0, 17.188142]], "positions": [[-0.0, 2.113564, 7.0], [0.0, 0.0, 8.444454], [1.8304, 1.056782, 10.188142]]}, "relaxed": {"symbols": ["Se", "Pt", "Te"], "cell": [[3.832608, 0.0, 0.0], [-1.916304, 3.319136, 0.0], [0.0, 0.0, 16.727501]], "positions": [[-0.0, 2.212757, 7.0], [-0.0, 0.0, 8.309944], [1.916304, 1.106379, 9.727501]]}}, "alignment": "type II, with electrons in PtTeSe and holes in SnS, 1.01 eV apart", "barriers_from_first_into_second_eV": {"electron": -1.117, "hole": 0.122}, "stack": {"principal_strains": [[0.009, -0.0167], [0.0176, -0.0088]], "spacing_A": 2.996, "rigid_binding_meV_per_A2": 23.38, "rise_of_second_sheet_by_the_dipole_eV": 0.482, "before_relaxing": {"symbols": ["Sn", "S", "Sn", "S", "Sn", "S", "Sn", "S", "Sn", "S", "Sn", "S", "Sn", "S", "Sn", "S", "Sn", "S", "Sn", "S", "Sn", "S", "Sn", "S", "Se", "Pt", "Te", "Se", "Pt", "Te", "Se", "Pt", "Te", "Se", "Pt", "Te", "Se", "Pt", "Te", "Se", "Pt", "Te", "Se", "Pt", "Te", "Se", "Pt", "Te"], "cell": [[7.799893, 0.0, 0.0], [3.899947, 13.159682, 0.0], [0.0, 0.0, 23.496972]], "positions": [[7.799893, 8.555814, 9.953471], [5.84992, 6.797149, 9.53263], [5.84992, 6.362533, 7.0], [7.799893, 4.603869, 7.420841], [7.799893, 4.169253, 9.953471], [5.84992, 2.410588, 9.53263], [5.84992, 1.975972, 7.0], [7.799893, 0.217308, 7.420841], [3.899947, 8.555814, 9.953471], [9.749867, 6.797149, 9.53263], [1.949973, 6.362533, 7.0], [3.899947, 4.603869, 7.420841], [3.899947, 4.169253, 9.953471], [1.949973, 2.410588, 9.53263], [1.949973, 1.975972, 7.0], [3.899947, 0.217308, 7.420841], [7.799893, 12.942374, 9.953471], [5.84992, 11.18371, 9.53263], [5.84992, 10.749094, 7.0], [7.799893, 8.99043, 7.420841], [3.899947, 12.942374, 9.953471], [9.749867, 11.18371, 9.53263], [9.749867, 10.749094, 7.0], [3.899947, 8.99043, 7.420841], [8.109894, 8.943122, 13.769471], [10.059867, 10.039762, 15.079415], [8.109893, 11.136402, 16.496972], [6.15992, 5.653201, 13.769471], [8.109893, 6.749841, 15.079415], [6.15992, 7.846481, 16.496972], [4.209947, 2.363281, 13.769471], [6.15992, 3.459921, 15.079415], [4.209946, 4.556561, 16.496972], [6.15992, 12.233042, 13.769471], [4.209947, 0.17, 15.079415], [2.259973, 1.26664, 16.496972], [4.209947, 8.943122, 13.769471], [6.15992, 10.039762, 15.079415], [4.209946, 11.136402, 16.496972], [2.259974, 5.653201, 13.769471], [4.209947, 6.749841, 15.079415], [10.059866, 7.846481, 16.496972], [8.109894, 2.363281, 13.769471], [2.259973, 3.459921, 15.079415], [8.109893, 4.556561, 16.496972], [10.059867, 12.233042, 13.769471], [0.31, 0.17, 15.079415], [6.15992, 1.26664, 16.496972]]}, "relaxed": {"symbols": ["Sn", "S", "Sn", "S", "Sn", "S", "Sn", "S", "Sn", "S", "Sn", "S", "Sn", "S", "Sn", "S", "Sn", "S", "Sn", "S", "Sn", "S", "Sn", "S", "Se", "Pt", "Te", "Se", "Pt", "Te", "Se", "Pt", "Te", "Se", "Pt", "Te", "Se", "Pt", "Te", "Se", "Pt", "Te", "Se", "Pt", "Te", "Se", "Pt", "Te"], "cell": [[7.799893, 0.0, 0.0], [3.899947, 13.159682, 0.0], [0.0, 0.0, 22.828983]], "positions": [[7.942403, 7.956325, 9.932328], [5.994925, 6.224073, 9.438246], [5.996892, 5.77116, 6.910205], [7.947452, 4.036807, 7.357584], [7.949089, 3.748182, 9.981375], [5.998245, 1.956257, 9.751207], [5.997092, 1.44685, 7.210979], [7.947276, -0.306116, 7.628329], [4.042476, 7.956309, 9.932361], [9.894857, 6.224083, 9.438262], [2.096938, 5.771145, 6.910254], [4.047523, 4.036809, 7.357589], [4.049152, 3.748182, 9.981374], [2.098304, 1.956261, 9.751205], [2.097143, 1.446836, 7.21096], [4.047329, -0.306119, 7.628326], [7.94787, 12.35329, 10.164754], [5.998425, 10.59544, 9.738458], [5.998791, 10.292232, 7.145767], [7.948603, 8.517614, 7.42318], [4.047927, 12.353294, 10.164742], [9.898369, 10.595437, 9.738457], [9.898747, 10.292251, 7.145783], [4.048655, 8.517613, 7.423182], [7.964086, 9.540198, 13.038943], [9.91357, 10.581056, 14.366584], [7.963988, 11.628934, 15.808407], [6.012264, 6.217628, 12.957618], [7.962188, 7.288608, 14.278414], [6.011698, 8.334133, 15.714685], [4.061324, 2.858439, 13.011417], [6.01232, 3.990674, 14.26648], [4.062239, 5.067648, 15.665971], [6.012624, 12.777289, 13.08056], [4.062163, 0.688095, 14.378621], [2.112372, 1.811535, 15.751906], [4.06414, 9.540198, 13.038951], [6.013624, 10.581059, 14.366583], [4.064042, 11.628936, 15.80841], [2.112317, 6.217628, 12.957618], [4.06224, 7.288607, 14.278416], [9.911643, 8.334134, 15.714694], [7.961272, 2.85844, 13.011416], [2.112374, 3.990675, 14.266478], [7.962186, 5.06765, 15.665973], [9.912571, 12.777287, 13.080561], [0.162216, 0.688095, 14.378622], [6.012316, 1.811535, 15.751915]]}}, "notes_on_the_results": {"warnings": ["One barrier is too near zero for this method to settle the type of alignment.", "In this cell SnS ripples by 0.3 Å from crest to trough, in r²SCAN+rVV10. The spacing is between the faces' mean heights, and the binding is against the sheets held in that shape."]}, "run_times": ["relaxation in r²SCAN+rVV10, in our DFT code (48 atoms): 168 s on 8 vCPUs (AMD EPYC).", "single point in r²SCAN+rVV10, in our DFT code, 3 runs (24 to 48 atoms): 32 to 37 s each on 8 vCPUs (AMD EPYC, Intel Xeon)."]}